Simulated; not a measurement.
{"formula": "B2CS", "space_group": "I-42d", "property": "point defect", "of": {"defect": "C on S's site"}, "method": {"name": "r²SCAN supercell at one k-point, searched from several starting structures in PBEsol, corrected for its size, and set against HSE06's band edges", "program": "VASP 6.6.1, with our DFT code for the band edges and the permittivity, and pydefect 0.10.1 for the correction"}, "notes": ["Charges from 0 to −2 were calculated, in a supercell of 96 atoms whose images lie 9.7 Å apart. There, at one mean-value k-point, away from Γ, VASP relaxed nine defect structures with PBEsol, and then, with r²SCAN, the best at each charge that the defect held. A relaxation stops, often at its first step in the second functional, once it is predicted to gain under 4 meV more in the first or 8 meV in the second, and that gain is counted. One that runs out of steps may have up to 50 meV left. The size correction (after Kumagai and Oba) uses a static permittivity of 8.2 to 9.3 by axis.", "Only the nearest neighbours are listed, so longer bonds may be left out.", "The remaining notes are on the crystal's structure and ground state.", "The gap in r²SCAN is typically 20 to 30% too narrow, by our tests."], "caution": "Some of these results are doubtful; see the notes after them.", "values": {"host_band_gap_eV": 2.22, "stable_charges": null, "transition_levels": [{"charges": "-1/-2", "above_valence_band_eV": null, "below_conduction_band_eV": null}], "formation_energy_with_fermi_level_at_valence_band_top_eV": {"-1": null, "-2": 3.92}, "formation_energy_with_fermi_level_in_mid_gap_eV": 1.69, "growth_for_these_energies": {"favours_the_defect": "most", "chemical_potentials_from_elements_at_0_K_eV": {"C": 0.0, "S": -0.71}, "in_equilibrium_with": ["the phases into which the crystal would decompose, in its place", "elemental C", "solid BS from our own calculations", "solid B₆S from our own calculations"]}, "unpaired_electrons": {"-1": 1, "-2": 0}}, "structure": {"cell": {"a": 4.149, "c": 8.201}, "sites": [["B", "8d", 0.1853, 0.25, 0.125], ["C", "4a", 0, 0, 0], ["S", "4b", 0, 0, 0.5]], "relaxed_in": "r²SCAN", "starting_structure": "a calculated one from the Alexandria database"}, "ground_state": {"method": "r²SCAN", "program": "our DFT code", "energy_above_hull_meV_per_atom": 75, "magnetic_order": "none"}, "notes_on_the_results": {"notes": ["Aligned by the mean electrostatic potential, HSE06's valence-band top lies 0.47 eV below r²SCAN's, and its conduction-band bottom 0.12 eV above r²SCAN's, whose gap is 1.63 eV with the supercell's settings. Unless it is said below, a deep level stays put while those edges move, so its depth changes by that edge's shift.", "At a charge of −2, it has 4 B at 1.69 Å, where S had 4 B at 1.96 Å. At a charge of 0, it has 3 B at 1.62 to 1.67 Å, where S had 4 B at 1.96 Å (of which 1 B is now 2.37 Å away), and lies 0.3 Å off the site.", "These energies put the crystal 75 meV per atom above its competing phases of other formulas, so it is taken as level with them, which narrows the chemical potentials' range or fixes them.", "At a charge of 0 the defect can capture an electron from the conduction-band bottom, which frees 1.24 eV. Its luminescence isn't settled, since its level (0/−1) turns on whether one of its orbitals moves with a band edge, which is in doubt, so these numbers are only for information. The atoms then move, by 1.8 amu^½ Å in mass-weighted distance, and give 0.40 eV to phonons, so the emission peaks at 0.84 eV. Of that relaxation, 0.02 eV is the correction for the cell's size, mostly for the ions' polarisation beyond it. The motion and its forces are only those within the cell. By the forces that set off that motion, the phonons' mean energy is 62 meV, and so the Huang–Rhys factor is 6.4. That makes the band 0.37 eV wide at half its height in the cold, and 0.41 eV at 300 K. The two states' parabolas cross 0.44 eV up, which is the classical barrier to capture without light. Any error in HSE06's gap passes into these energies. This capture is at the level (0/−1), 0.98 eV above the valence-band top and 1.24 eV below the conduction-band bottom. That isn't among the levels above, since the state at a charge of −1 misses being stable by 0.32 eV where it comes nearest. In that state, with one unpaired electron and 34% of the atoms' spin on three C and one B, it has 4 B at 1.67 to 1.79 Å, where S had 4 B at 1.96 Å.", "No run was made at a positive charge, since the search stops where PBEsol shows no level of the defect's own for more holes, so such a state isn't ruled out.", "The charge −1 misses being stable by 0.32 eV. But its hole is taken to move with the valence-band top from r²SCAN to HSE06, which adds 0.47 eV, while those at 0 aren't, in much the same structure. So it may be stable, and its energy and levels aren't settled. Whether a charge more positive than −1 is stable isn't known, since that turns on an energy that this method can't give.", "These numbers aren't settled, and are only for information. The charges that came out stable are 0 and −2. With the Fermi level at the valence-band top, the formation energy came out at 2.59 eV at a charge of 0 and 3.57 eV at −1. Counted from the valence-band top, the runs put the level (0/−2) at 0.66 eV.", "With the Fermi level less than 0.26 eV below the conduction-band bottom its energy is below zero, so it would form until it had pushed the Fermi level back. No growth is in equilibrium with so unstable a crystal. Its own atoms' chemical potentials are on average 0.07 eV higher than those that are used, and one element's may be many times that, which would shift the formation energies, but not the levels."], "on_the_method": {"known_error": "This sort of defect wasn't checked systematically, but donors' levels deeper than 0.1 eV were 0.4 eV from measured ones on average, and anion vacancies' 0.6 eV; formation energies were 0.5 eV off for Schottky and Frenkel pairs, nearly all in halides, and a like calculation of neutral oxygen vacancies was 0.8 eV off."}}, "run_times": {"this_property": ["Our DFT code, r²SCAN single point (8 atoms, 128 k-points): 4 s on 4 vCPUs (Intel Xeon).", "Our DFT code, HSE06 single point with band energies (8 atoms, 147 k-points, bands at 1 k-point): 2.6 min on 16 vCPUs (Intel Xeon).", "Our DFT code, r²SCAN single point with band energies (8 atoms, 245 k-points, bands at 4 k-points): 5 s on 4 vCPUs (Intel Xeon).", "Our DFT code, r²SCAN DFPT Γ-point phonons, permittivity and Born charges with their ground state (8 atoms, 200 k-points, 11×11×11 k-mesh for the density and further k-points of its own for the field's response): 18 s on 16 vCPUs (AMD EPYC).", "pydefect, finite-size charge corrections, 10 runs: 2 to 3 s each on 4 vCPUs (AMD EPYC), summing to 24 s.", "Its runs, timed or not, include those on the perfect crystal, and any on an element, but not those behind its hull of competing phases."]}}